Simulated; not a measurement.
{"material": "amorphous Ti₅₀Cu₂₉B₂₁", "nominal_atomic_percent": {"B": 21.0, "Cu": 29.0, "Ti": 50.0}, "how_its_cells_were_made": "The learned potential PET-MAD-S 1.6 cooled 6 melts of about 100 atoms (starting temperature 2900 to 3000 K) at 79 to 82 K/ps, with its pressure corrected to DFT's, to 45% of their starting temperature, and then to 300 K in a few ps. VASP, in r²SCAN at one k-point, without spin, then relaxed each glass's atoms and volume at 0 K. So fast a quench leaves more disorder than a real glass has, and the composition may really crystallise or unmix.", "cells": 6, "density": {"method": "The volume that VASP's r²SCAN gave after the learned potential's quench.", "known_error": "Against 31 measured amorphous metals it was 3% high on average, and its root-mean-square error in a change was 9%.", "g_per_cm3": 5.66}, "resistivity": {"method": "Calculated by the Kubo–Greenwood formula, in r²SCAN without spin, by our plane-wave PAW DFT code, at 500 eV on a shifted 3×3×3 mesh. The formula's delta function is broadened to a half-width of 0.1 eV at 1/e of its height. The cells' conductivities are averaged over the axes and then over the cells. The structure is VASP's relaxed one, with no thermal motion, so the temperature enters only by the Fermi function. Spin–orbit coupling, localisation beyond the cell, and a real sample's impurities, voids and surfaces are left out.", "known_error": "It narrowly missed our bar on 93 measured amorphous metals with under 40% of Mn, Fe and Co. It was about 10% low on average, and the root-mean-square error of the logarithm was 26% (32% among films), against 53% for one constant. By a split made afterwards, the 71 that are based on transition metals give 21% against 28%, with 83% of clearly different pairs in the right order, where our bar is 85%. All ten that measure over 300 µΩ cm came out at 0.4 to 0.7 of that. Only one of the 93 held nitrogen, and none was a boride or phosphide of an early transition metal.", "numerical_tests": "In tests on other cells, a 4×4×4 mesh moved seven resistivities by −2 to +7%. In PBEsol, 200 atoms moved three glasses' by about 1%, and raised a better conductor's by 19%. Our own sum on VASP's matrix elements agreed within 3% in three cells, in r²SCAN and PBEsol.", "cautions": ["Some of these results are doubtful; see the notes after them."], "at_300_k_microohm_cm": 197.0, "its_standard_error_over_the_cells": 4.0, "by_cell_microohm_cm": {"1": 200.0, "2": 198.0, "3": 204.0, "4": 198.0, "5": 204.0, "6": 179.0}, "at_other_broadenings_microohm_cm": {"0.05 eV": 201.0, "0.2 eV": 193.0, "0.4 eV": 189.0}, "notes_on_the_results": {"cautions": ["In cells 1 and 3, the program found no broadening at which the conductivity is level at 300 K.", "Among the checked alloys that were calculated at 100 to 200 µΩ cm, one constant did as well as this method (22%), so a small difference from another such alloy may not be real."]}}, "thermal_conductivity": {"method": "The electrons' part is from the same Kubo–Greenwood sums, in r²SCAN without spin, by our plane-wave PAW DFT code. The vibrations' part is by the harmonic theory of Allen and Feldman, in r²SCAN without spin, by our plane-wave PAW DFT code. That relaxed the atoms of cells 1 and 2 again, and found the force constants by perturbation theory, at 500 eV and Γ with the levels smeared by 0.2 eV. They were interpolated to 4×4×4 wavevectors, and the theory's delta function was given a standard deviation of 0.73 to 0.74 meV. The structure is frozen at every temperature. Anharmonicity and the long free paths of sound waves are left out.", "known_error": "It failed our check on 17 totals from laboratories, with a root-mean-square error of the logarithm of 44%, against 42% for a guess from one resistivity for all. Without one paper's three Fe–Sn films, whose values are indirect, those are 27 and 39%. By a split made afterwards, the seven non-magnetic ones, all bulk glasses of Zr or Pd, give 9 and 15%, but are too few to judge by. The electrons' part has the resistivity's error. In five non-magnetic glasses the vibrations' part was 0.4 to 0.8 of what the measured total leaves after the Wiedemann–Franz law. Only room temperature was compared.", "total_at_300_k_w_per_m_k": 4.46, "electrons_part_at_300_k_w_per_m_k": 3.76, "their_lorenz_number_v2_per_k2": 2.47e-08, "vibrations_part_at_300_k_w_per_m_k": 0.7, "total_by_temperature_w_per_m_k": {"100 K": 1.72, "150 K": 2.46, "200 K": 3.15, "250 K": 3.81, "300 K": 4.46, "400 K": 5.75, "500 K": 7.04, "600 K": 8.32}}, "thermopower": {"method": "The same Kubo–Greenwood sums, in r²SCAN without spin, by our plane-wave PAW DFT code.", "known_error": "It isn't converged in the mesh or the broadening, and halving or doubling that flipped its sign in about a third of 270 alloys. In three papers' nine glasses, eight of them based on Ca or Ga, its sign was right, and its root-mean-square error was 4 µV/K, against 6 for guessing zero. It didn't follow their changes with composition.", "at_300_k_microvolt_per_k": -0.7, "its_standard_error_over_the_cells": 1.0, "at_other_broadenings_microvolt_per_k": {"0.05 eV": -2.2, "0.2 eV": 0.8}}, "density_of_states": {"method": "Our sums over the same levels, in r²SCAN without spin, by our plane-wave PAW DFT code, each broadened by exp(−x²/s²) with s = 0.15 eV, and counting both spins.", "known_error": "It wasn't checked against measurements. A measured Sommerfeld coefficient is larger than the bare one, by the electrons' coupling to vibrations and spins.", "at_the_fermi_level_per_ev_and_atom": 0.79, "bare_sommerfeld_coefficient_mj_per_k2_and_mole_of_atoms": 1.9, "by_depth_below_the_fermi_level_per_ev_and_atom": {"0.5 eV": 0.84, "1 eV": 0.77, "1.5 eV": 0.68, "2 eV": 0.61, "2.5 eV": 0.73, "3 eV": 1.35, "3.5 eV": 1.61, "4 eV": 1.74, "4.5 eV": 1.13, "5 eV": 0.47, "5.5 eV": 0.24, "6 eV": 0.17, "6.5 eV": 0.16, "7 eV": 0.11, "7.5 eV": 0.09, "8 eV": 0.1}}, "thermodynamics": {"method": "Our harmonic sums over the modes of cells 1 and 2, in r²SCAN without spin, by our plane-wave PAW DFT code, at constant volume and with no part for electrons or spins.", "known_error": "They weren't checked against measurements. They leave out anharmonicity, expansion, the glass transition and the configurational entropy.", "heat_capacity_j_per_g_k": {"100 K": 0.256, "150 K": 0.356, "200 K": 0.416, "250 K": 0.455, "300 K": 0.48, "400 K": 0.51, "500 K": 0.526, "600 K": 0.536}, "vibrational_entropy_at_300_k_j_per_k_and_mole_of_atoms": 25.9, "zero_point_energy_mev_per_atom": 48.3}, "run_times": ["r²SCAN ground state and Kubo–Greenwood sums in our DFT code, 6 runs (100 atoms): 175 to 213 s each on 16 vCPUs (AMD EPYC).", "r²SCAN relaxation, perturbation theory and Allen–Feldman sums in our DFT code, 2 runs (100 atoms): 578 to 604 s each on 16 vCPUs (AMD EPYC)."]}